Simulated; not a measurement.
{"formula": "ZnGa7", "space_group": "Fm-3m", "property": "Bader charges", "method": {"name": "r²SCAN, with Bader's analysis of the density", "program": "our DFT code", "known_error": "In our tests on over 100 crystals, our DFT code's and VASP's mean charges of an element differed by 0.01 e in the median, and by about 0.3 e at most, in perchlorates, where our DFT code's match a calculation with all the electrons."}, "notes": ["A Bader charge is not an oxidation state: in a salt it's usually smaller, and in an alloy it also counts how the atoms share the space.", "Our own script averages the atoms' charges, and gives any maximum of the density on a bond between two like atoms of a non-metal or metalloid to those atoms.", "Electrons between the atoms, as in an electride, count as an atom's unless the density has a maximum there."], "values": {"mean_charges_e": {"Zn": 0.11, "Ga": -0.02}, "mean_basin_volumes_Å3": {"Zn": 15.7, "Ga": 17.6}}, "structure": {"cell": {"a": 8.222}, "sites": [["Zn", "4a", 0, 0, 0], ["Ga", "4b", 0.5, 0.5, 0.5], ["Ga", "24d", 0, 0.25, 0.25]], "relaxed_in": "r²SCAN", "starting_structure": "a calculated one from the Alexandria database"}, "ground_state": {"method": "r²SCAN", "program": "our DFT code", "energy_above_hull_meV_per_atom": 135, "magnetic_order": "none"}, "run_times": {"this_property": ["Our DFT code, r²SCAN single point with Bader charges (8 atoms, 9×9×9 k-mesh): 11 s on 4 vCPUs (AMD EPYC)."]}}